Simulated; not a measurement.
{"material": "P-3m1 Ta₂C(10-10) on Cmcm TiSi₂(010)", "family": "joints between two conductors", "design": {"substrate": "TiSi2 Cmcm", "film": "Ta2C", "fit": 1}, "method": "One abrupt interface between two stoichiometric slabs in vacuum, at 0 K, with the film strained to the substrate. Indices are on the axes of each space group's standard setting. Each crystal was relaxed beforehand in r²SCAN+rVV10 in VASP. The learned potential PET-MAD ranked its faces and endings, and with D3 chose the arrangement, and but for magnetic metals and some other magnets set the film's thinning and inner displacements and each slab's far face, which DFT holds as they are. r²SCAN+rVV10 in our DFT code (PAW, 480 eV, dipole correction) relaxed up to 6 Å on each side of the interface, and the same atoms of each slab alone, for up to three pairs of endings. The values are those of the pair with the highest work of separation less the cost of its two cuts, which is the potential's less what the bare slabs gain in DFT.", "check_against_measurements": {"summary": "The works were compared with published values for 30 pairs. The 6 pairs of solid elements, whose values rest on estimated surface energies, were 0.27 J/m² off (root mean square), but the 24 of a metal on a carbide, nitride or boride, mostly measured as liquid drops and then raised by 28% (the median by which the solid metals' calculated surface energies exceed their liquids' measured surface tensions), were 1.3 J/m² too high on average, and their differences hardly beat predicting none (1.15 against 1.26 J/m²). The work functions of 41 faces, nearly all of elements, were 0.31 eV off, and 0.11 eV too low on average. Works between other compounds, and the distance, are unchecked. About a fifth of the library was added after this comparison: most of its magnets, ordered alloys and semimetals, every crystal of over 24 atoms, and those with Pr, Nd or a noble gas.", "properties": {"work of separation": {"bar": "missed, with an error in a change of 1.18 J/m², against a bar of 0.45 and 1.44 for predicting no change", "least_change_taken_as_resolved": "1.45 J/m²"}, "contact potential": {"bar": "missed, with an error in a change of 0.41 eV, against a bar of 0.30 and 0.82 for predicting no change", "least_change_taken_as_resolved": "0.45 eV"}}}, "warnings": ["Nothing tests how far the two crystals would react in time, or whether this interface could be grown. Other faces, endings or oxygen contents can give very different values."], "substrate": {"formula": "TiSi2", "space_group": "Cmcm", "lattice_lengths_A": [3.522, 13.501, 3.563], "face": "(010)", "cells_in_the_ending": 1, "outer_planes_before_relaxing": "Si₂, Ti at 2.0 Å, Si at 2.6 Å", "on_the_relaxed_bare_face": "each element's outermost atom lies at a depth of 0.0 Å for Si and 2.1 Å for Ti", "bare_work_function_eV": 5.29}, "film": {"formula": "Ta2C", "space_group": "P-3m1", "lattice_lengths_A": [3.103, 3.103, 4.935], "face": "(10-10)", "cells_in_the_ending": 1, "outer_planes_before_relaxing": "Ta, Ta at 0.9 Å, C at 1.8 Å, Ta at 2.7 Å", "on_the_relaxed_bare_face": "each element's outermost atom lies at a depth of 0.0 Å for Ta and 1.7 Å for C", "note": "The lattice lengths are the unstrained crystal's, and the bare levels the strained film's.", "bare_work_function_eV": 4.24}, "fit": "5 cells of Ta₂C(10-10) on 6 of TiSi₂(010), with [2-423] along [10-2], in 75.3 Å² and 147 atoms; the film is strained by +1.8% and −3.4% in the plane and +0.7% along its normal", "values": {"work_of_separation_J_per_m2": 4.65, "shortest_distance_across_A": 2.46, "contact_potential_eV": -1.05}, "standard_errors": {"work_of_separation_J_per_m2": 0.16, "contact_potential_eV": 0.52, "shortest_distance_across_A": 0.28}, "definitions": {"work_of_separation_J_per_m2": "The energy to part the interface into two relaxed slabs, with the film still strained.", "shortest_distance_across_A": "The shortest distance between an atom of the substrate and one of the film.", "contact_potential_eV": "The film's work function less the substrate's, on the bare faces that join.", "standard_errors": "Rough allowances for tied endings, a field in a slab, charge in r²SCAN's bands or a semimetal's gap on the k-mesh. They aren't statistical, and leave out the method's own error."}, "search": ["the learned potential PET-MAD, with D3's dispersion, relaxed 72 placings of 9 pairs of endings, and has a work of separation of 4.99 J/m² for this one", "TiSi₂ ends, before relaxing and in one cell of its face, in Si₂, Ti at 2.0 Å, Si at 2.6 Å", "Ta₂C ends, before relaxing and in one cell of its face, in Ta, Ta at 0.9 Å, C at 1.8 Å, Ta at 2.7 Å"], "other_endings": ["in the same DFT with TiSi₂ ending in Ti, Si at 0.6 Å, Si at 2.2 Å, Ti at 2.8 Å and Ta₂C ending in Ta, C at 0.9 Å, Ta at 1.8 Å, Ta at 2.7 Å, which ranks 0.11 J/m² behind: contact potential −0.14 eV and work of separation 4.35 J/m², with a bare work function of 3.91 eV for TiSi₂, a bare work function of 3.77 eV for Ta₂C and C–Si nearest across (its joined cell's furthest atom, of Si, moved 2.86 Å; less sure, for a rearranged joined cell)", "in the same DFT with TiSi₂ ending in Si, Ti at 0.6 Å, Si₂ at 2.6 Å, which ranks 0.20 J/m² behind: contact potential −0.01 eV and work of separation 4.34 J/m², with a bare work function of 4.25 eV for TiSi₂ and Ta–Si nearest across (its joined cell's furthest atom, of Si, moved 0.68 Å)", "another pair of endings ties with the first, in this ranking or in the potential's alone, so its values could have come first"], "bonding": "shortest distance across 2.46 Å (Ta–Si, the film's atom first); contacts within 1.17 times their covalent radii and 0.7 Å of both atoms' shortest: Ta–Si 46.5 per nm² at 2.46–3.16 Å", "structure": {"cell_A": [[3.522, 7.127, 0.0], [-7.045, 7.127, 0.0], [0.0, 0.0, 40.32]], "symbols": "Ti Si Si Ti Si Si Ti Si Si Ti Si Si Ti Si Si Ti Si Si Ti Si Si Ti Si Si Ti Si Si Ti Si Si Ti Si Si Ti Si Si Ti Si Si Ti Si Si Ti Si Si Ti Si Si Ti Si Si Ti Si Si Ti Si Si Ti Si Si Ti Si Si Ti Si Si Ti Si Si Ti Si Si C Ta Ta C Ta Ta C Ta Ta C Ta Ta C Ta Ta C Ta Ta C Ta Ta C Ta Ta C Ta Ta C Ta Ta C Ta Ta C Ta Ta C Ta Ta C Ta Ta C Ta Ta C Ta Ta C Ta Ta C Ta Ta C Ta Ta C Ta Ta C Ta Ta C Ta Ta C Ta Ta C Ta Ta C Ta Ta", "substrate_atoms": 72, "positions_from_the_learned_potential_A": [[-3.53, 4.45, 7.44], [-1.76, 6.24, 7.62], [-1.76, 4.45, 9.35], [-3.52, 6.23, 10.02], [-3.52, 4.45, 11.97], [-1.76, 6.24, 11.98], [-1.76, 4.45, 13.96], [-3.53, 6.22, 14.51], [0.12, 4.46, 16.13], [-1.7, 6.17, 16.68], [-1.66, 4.73, 18.85], [-3.56, 6.07, 18.64], [-3.53, 8.02, 7.44], [-1.76, 9.8, 7.62], [-1.76, 8.02, 9.35], [-3.52, 9.8, 10.02], [-3.52, 8.02, 11.97], [-1.76, 9.8, 11.98], [-1.76, 8.02, 13.96], [-3.52, 9.78, 14.58], [-0.05, 8.11, 16.13], [-1.81, 9.86, 16.72], [-1.81, 7.97, 18.49], [-3.64, 9.67, 18.93], [-3.53, 11.58, 7.44], [-5.29, 6.24, 7.62], [-1.76, 11.58, 9.35], [-3.52, 13.36, 10.02], [-3.52, 11.58, 11.97], [-5.28, 6.24, 11.98], [-1.76, 11.58, 13.96], [-3.53, 13.36, 14.54], [-3.52, 4.46, 16.12], [-5.35, 6.17, 16.84], [-1.86, 11.34, 18.89], [3.05, 6.25, 18.8], [-0.0, 0.89, 7.44], [-5.29, 9.8, 7.62], [-5.28, 8.02, 9.35], [0.0, 2.67, 10.02], [-0.0, 0.89, 11.97], [-5.28, 9.8, 11.98], [-5.28, 8.02, 13.96], [0.0, 2.68, 14.54], [-3.46, 7.93, 16.13], [-5.23, 9.55, 16.67], [-5.2, 7.85, 18.79], [0.48, 2.69, 18.86], [-0.0, 4.45, 7.44], [1.76, 6.24, 7.62], [1.76, 4.45, 9.35], [0.0, 6.23, 10.02], [-0.0, 4.45, 11.97], [1.76, 6.24, 11.98], [1.76, 4.45, 13.96], [0.0, 6.26, 14.57], [-3.63, 11.58, 16.12], [1.7, 6.48, 16.68], [1.78, 4.44, 18.05], [0.12, 6.4, 18.96], [-0.0, 8.02, 7.44], [-1.76, 2.67, 7.62], [1.76, 8.02, 9.35], [0.0, 9.8, 10.02], [0.0, 8.02, 11.97], [-1.76, 2.67, 11.98], [1.76, 8.02, 13.96], [0.0, 9.82, 14.52], [-0.0, 0.89, 16.1], [-1.68, 2.75, 16.83], [1.64, 8.2, 18.81], [0.11, 10.08, 18.64], [0.25, 7.47, 32.88], [-2.8, 10.09, 32.19], [-0.33, 8.62, 31.28], [1.62, 8.26, 30.38], [-1.36, 10.75, 29.42], [1.07, 9.36, 28.56], [0.21, 7.56, 27.65], [-2.76, 10.04, 26.75], [-0.34, 8.64, 25.85], [1.62, 8.27, 24.95], [-1.36, 10.77, 24.01], [1.04, 9.36, 23.18], [0.21, 7.53, 22.3], [-2.79, 10.21, 21.34], [-0.42, 8.57, 20.59], [-1.87, 11.75, 32.88], [2.13, 7.24, 32.19], [-2.44, 12.9, 31.28], [-4.02, 5.41, 30.38], [0.05, 0.77, 29.42], [-4.56, 6.51, 28.56], [-1.9, 11.84, 27.65], [2.17, 7.19, 26.75], [-2.45, 12.92, 25.85], [-4.02, 5.42, 24.95], [0.04, 0.78, 24.01], [-4.55, 6.54, 23.19], [-1.88, 11.91, 22.29], [2.13, 7.2, 21.27], [-5.92, 6.0, 20.64], [-0.46, 1.77, 32.88], [-3.5, 4.38, 32.19], [-1.03, 2.92, 31.28], [0.91, 2.56, 30.38], [-2.06, 5.05, 29.42], [0.37, 3.66, 28.56], [-0.5, 1.86, 27.65], [-3.47, 4.34, 26.75], [-1.04, 2.94, 25.85], [0.91, 2.57, 24.94], [-2.09, 5.06, 24.01], [0.33, 3.68, 23.15], [-0.54, 1.86, 22.26], [-3.54, 4.51, 20.99], [-1.24, 2.94, 20.58], [-2.57, 6.04, 32.88], [-5.62, 8.66, 32.19], [-3.15, 7.2, 31.28], [-1.2, 6.84, 30.38], [-4.18, 9.32, 29.42], [-1.75, 7.93, 28.56], [-2.61, 6.13, 27.65], [-5.58, 8.62, 26.75], [-3.16, 7.21, 25.85], [-1.2, 6.83, 24.96], [-4.19, 9.34, 24.0], [-1.74, 7.97, 23.2], [-2.64, 6.17, 22.25], [-5.66, 8.79, 21.24], [-3.19, 7.53, 20.66], [-4.69, 10.32, 32.88], [-0.68, 5.81, 32.19], [1.78, 4.34, 31.28], [-3.31, 11.11, 30.38], [0.75, 6.47, 29.42], [-3.86, 12.21, 28.56], [-4.72, 10.41, 27.65], [-0.65, 5.77, 26.75], [1.77, 4.36, 25.85], [-3.31, 11.12, 24.94], [0.75, 6.47, 24.05], [-3.87, 12.25, 23.17], [-4.75, 10.48, 22.26], [-0.71, 5.76, 21.35], [1.74, 4.47, 20.53]], "relaxed_positions_A": [[-3.53, 4.45, 7.44], [-1.76, 6.24, 7.62], [-1.76, 4.45, 9.35], [-3.52, 6.23, 10.02], [-3.52, 4.45, 11.97], [-1.76, 6.24, 11.98], [-1.76, 4.45, 13.96], [-3.52, 6.22, 14.52], [0.09, 4.46, 16.13], [-1.72, 6.18, 16.67], [-1.62, 4.75, 18.88], [-3.61, 6.0, 18.65], [-3.53, 8.02, 7.44], [-1.76, 9.8, 7.62], [-1.76, 8.02, 9.35], [-3.52, 9.8, 10.02], [-3.52, 8.02, 11.97], [-1.76, 9.8, 11.98], [-1.76, 8.02, 13.96], [-3.52, 9.79, 14.54], [-0.04, 8.09, 16.14], [-1.8, 9.87, 16.72], [-1.84, 7.96, 18.5], [-3.71, 9.65, 19.02], [-3.53, 11.58, 7.44], [-5.29, 6.24, 7.62], [-1.76, 11.58, 9.35], [-3.52, 13.36, 10.02], [-3.52, 11.58, 11.97], [-5.28, 6.24, 11.98], [-1.76, 11.58, 13.96], [-3.52, 13.36, 14.52], [-3.53, 4.46, 16.13], [-5.34, 6.19, 16.75], [-1.92, 11.27, 18.99], [3.03, 6.25, 18.86], [-0.0, 0.89, 7.44], [-5.29, 9.8, 7.62], [-5.28, 8.02, 9.35], [0.0, 2.67, 10.02], [0.0, 0.89, 11.97], [-5.28, 9.8, 11.98], [-5.28, 8.02, 13.96], [-0.0, 2.68, 14.53], [-3.49, 7.95, 16.13], [-5.24, 9.63, 16.64], [-5.24, 7.82, 18.77], [0.51, 2.67, 18.93], [-0.0, 4.45, 7.44], [1.76, 6.24, 7.62], [1.76, 4.45, 9.35], [0.0, 6.23, 10.02], [0.0, 4.45, 11.97], [1.76, 6.24, 11.98], [1.76, 4.45, 13.96], [0.0, 6.25, 14.55], [-3.59, 11.59, 16.11], [1.71, 6.41, 16.65], [1.79, 4.44, 18.12], [0.11, 6.45, 18.98], [-0.0, 8.02, 7.44], [-1.76, 2.67, 7.62], [1.76, 8.02, 9.35], [0.0, 9.8, 10.02], [0.0, 8.02, 11.97], [-1.76, 2.67, 11.98], [1.76, 8.02, 13.96], [-0.0, 9.82, 14.53], [-0.01, 0.9, 16.11], [-1.7, 2.75, 16.78], [1.66, 8.22, 18.81], [0.13, 10.12, 18.66], [0.23, 7.43, 32.91], [-2.81, 10.04, 32.22], [-0.34, 8.58, 31.31], [1.6, 8.22, 30.41], [-1.37, 10.7, 29.45], [1.06, 9.31, 28.59], [0.19, 7.52, 27.68], [-2.78, 10.0, 26.78], [-0.36, 8.6, 25.88], [1.61, 8.22, 24.98], [-1.36, 10.73, 24.05], [1.04, 9.33, 23.2], [0.19, 7.5, 22.32], [-2.79, 10.15, 21.43], [-0.44, 8.58, 20.6], [-1.88, 11.7, 32.91], [2.12, 7.19, 32.22], [-2.46, 12.85, 31.31], [-4.03, 5.37, 30.41], [0.03, 0.73, 29.45], [-4.58, 6.46, 28.59], [-1.92, 11.79, 27.68], [2.15, 7.15, 26.78], [-2.47, 12.87, 25.88], [-4.03, 5.37, 24.99], [0.03, 0.74, 24.03], [-4.55, 6.51, 23.23], [-1.89, 11.86, 22.35], [2.12, 7.19, 21.3], [-5.93, 5.99, 20.72], [-0.47, 1.72, 32.91], [-3.52, 4.34, 32.22], [-1.05, 2.87, 31.31], [0.9, 2.52, 30.41], [-2.08, 5.0, 29.45], [0.35, 3.61, 28.59], [-0.51, 1.81, 27.68], [-3.48, 4.3, 26.78], [-1.06, 2.89, 25.88], [0.89, 2.53, 24.98], [-2.1, 5.01, 24.04], [0.33, 3.64, 23.21], [-0.53, 1.84, 22.29], [-3.56, 4.49, 21.05], [-1.25, 2.94, 20.62], [-2.59, 6.0, 32.91], [-5.63, 8.62, 32.22], [-3.16, 7.15, 31.31], [-1.21, 6.79, 30.41], [-4.19, 9.28, 29.45], [-1.76, 7.89, 28.59], [-2.62, 6.09, 27.68], [-5.6, 8.57, 26.78], [-3.17, 7.17, 25.88], [-1.22, 6.79, 24.99], [-4.2, 9.29, 24.04], [-1.75, 7.92, 23.22], [-2.64, 6.13, 22.29], [-5.67, 8.75, 21.26], [-3.19, 7.47, 20.68], [-4.7, 10.28, 32.91], [-0.7, 5.77, 32.22], [1.77, 4.3, 31.31], [-3.33, 11.07, 30.41], [0.74, 6.43, 29.45], [-3.88, 12.16, 28.59], [-4.74, 10.37, 27.68], [-0.67, 5.72, 26.78], [1.76, 4.32, 25.88], [-3.32, 11.08, 24.99], [0.74, 6.43, 24.06], [-3.87, 12.21, 23.22], [-4.76, 10.43, 22.31], [-0.72, 5.72, 21.38], [1.73, 4.45, 20.59]], "largest_force_eV_per_A": 0.064}, "run_times": ["structure search with the learned potential PET-MAD and D3 (147 atoms): 418 s on 16 vCPUs (AMD EPYC).", "r²SCAN+rVV10 relaxation of a slab in our DFT code, 8 runs (72 to 147 atoms): 52 to 460 s each on 16 vCPUs (Intel Xeon).", "r²SCAN+rVV10 single point of a slab in our DFT code, 8 runs (72 to 147 atoms): 51 to 483 s each on 16 vCPUs (Intel Xeon)."]}